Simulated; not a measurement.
{"formula": "Ba3MgTa2O9", "space_group": "P-3m1", "property": "the band gap in LAK, TASK, mTASK or HLE17, semilocal stand-ins for a hybrid", "method": {"name": "a meta-GGA made for gaps, starting from the crystal as relaxed in r²SCAN", "program": "VASP 6.6.1", "settings": {"functional": "HLE17"}, "run_in": "HLE17", "in_general": "Each meta-GGA is self-consistent on the ground state's structure and magnetic order, without spin–orbit coupling. In our tests against measured gaps, mean errors for s–p semiconductors and wide-gap insulators were: TASK +0.1 and −0.5 eV, mTASK +0.4 and +0.5, LAK −0.2 and −2.4, HLE17 −0.3 and −1.7, and r²SCAN −0.6 and −2.5. All were low for oxides with empty d shells, and TASK averaged −0.7 in oxides and fluorides. VASP gives the levels, and our own scripts find the band edges. Any check in GPAW calls Libxc through a wrapper of our own for LAK and HLE17, and makes some of its PAW files afresh.", "caveats": ["HLE17's authors scaled its exchange and correlation empirically, partly to match semiconductors' measured band gaps, and this crystal may have been among those used."]}, "structure": {"cell": {"a": 5.781, "c": 7.102}, "sites": [["Ba", "1a", 0, 0, 0], ["Ba", "2d", "1/3", "2/3", 0.3363], ["Mg", "1b", 0, 0, 0.5], ["Ta", "2d", "1/3", "2/3", 0.823], ["O", "3e", 0.5, 0, 0], ["O", "6i", 0.1719, 0.8281, 0.6752]], "relaxed_in": "r²SCAN", "starting_structure": "a measured one from the Crystallography Open Database"}, "values": {"band_gap_in_HLE17_in_eV": 3.59, "excess_of_the_least_direct_gap_over_the_band_gap_in_HLE17_in_eV": 0.17}, "notes_on_the_results": {"notes": ["Band gap in HLE17, by VASP, on the structure that r²SCAN gave: 3.59 eV, indirect, from A to Γ. The least direct gap is 3.76 eV, at a point near k = (0.03, 0, 0.15). Here k is in the reciprocal axes of the conventional cell.", "Band gap in r²SCAN itself, by our DFT code in the ground state: 3.89 eV, indirect, from A to Γ."]}, "run_times": {"this_calculation": ["VASP, HLE17 ground state and band-edge search (15 atoms, 4×4×4 k-mesh): 3.5 min on 16 vCPUs (Intel Xeon)."]}}